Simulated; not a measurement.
{"formula": "Cs2VOF5", "space_group": "I4mm", "property": "band gap", "method": {"name": "HSE06, without phonons or spin–orbit coupling, but for the values that name the coupling", "program": "dft"}, "notes": ["Coordinates of k are in the reciprocal axes of the conventional cell."], "values": {"band_gap_eV": 4.95, "gap_type": "direct", "valence_top_at": "zone-boundary point k = (0, 0, 1)", "conduction_bottom_at": "zone-boundary point k = (0, 0, 1)", "least_direct_gap_eV": 4.95, "band_gap_with_spin_orbit_eV": 4.93}, "structure": {"cell": {"a": 6.277, "c": 9.212}, "sites": [["Cs", "4b", 0, 0.5, 0], ["V", "2a", 0, 0, 0.2395], ["O", "2a", 0, 0, 0.0644], ["F", "2a", 0, 0, 0.4539], ["F", "8c", 0.2062, 0.2062, 0.2588]], "relaxed_in": "r²SCAN", "starting_structure": "a calculated one from the Alexandria database"}, "ground_state": {"method": "r²SCAN", "program": "dft", "energy_above_hull_meV_per_atom": 0, "band_gap_eV": 3.32, "magnetic_order": "none"}, "notes_on_the_results": {"notes": ["The gap with spin–orbit coupling is HSE06's, less the 0.02 eV that the coupling takes from the gap in r²SCAN on this structure."], "on_the_method": {"known_error": "In our tests on 35 oxides of early transition metals to which it gave over 4 eV, HSE06's gap was always wider than the measured one, mostly an edge of absorption, by 1.0 eV on average."}}, "run_times": {"this_property": ["HSE06 single point with band energies (9 atoms, 3×3×3 k-mesh, bands at 6 k-points): 12 s on 16 vCPUs (AMD EPYC).", "r²SCAN+SOC single point with band energies (9 atoms, 75 k-points, with a search for the band edges over many further k-points): 19 s on 16 vCPUs (AMD EPYC).", "Together these used 8.3 vCPU-minutes.", "Of these, the runs added for a study of the band edges with spin–orbit coupling (methods run: r²SCAN+SOC) used 5.1 vCPU-minutes.", "A calculation may also rest on runs that weren't added for it."]}}